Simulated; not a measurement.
{"formula": "ScSbTe3", "space_group": "Pnma", "property": "point defect", "of": {"defect": "N on Te's site", "site": ["Te", "4c", 0.4944, 0.25, 0.6212]}, "method": {"name": "HSE06 supercell at one k-point, with the atoms held where r²SCAN+rVV10 left them after a search in PBEsol, and corrected for its size", "program": "VASP 6.6.1, with our DFT code for the band gap and the permittivities, and pydefect 0.10.1 for the correction", "known_error": "Only two deep acceptors' levels were checked, which were 0.06 and 0.13 eV deeper than measured."}, "notes": ["Only the nearest neighbours are listed, so longer bonds may be left out.", "A shallow level's depth isn't the hybrid's own, since the model takes its mass and permittivity from the study in r²SCAN.", "The remaining notes are on the crystal's structure and ground state.", "Without spin–orbit coupling, a narrow gap in r²SCAN+rVV10 of a compound of Sb, Te, Hg or Tl can be too wide as well as too narrow.", "With spin–orbit coupling a gap in r²SCAN+rVV10 is usually too narrow, so it needn't be nearer the real one than the gap without."], "caution": "Some of these results are doubtful; see the notes after them.", "values": {"host_band_gap_eV": 1.15, "stable_charges": [0, -1], "transition_levels": [{"charges": "0/-1", "above_valence_band_eV": 0.01, "below_conduction_band_eV": 1.14, "kind": "shallow acceptor"}]}, "structure": {"cell": {"a": 10.54, "b": 4.187, "c": 14.708}, "sites": [["Sc", "4c", 0.1518, 0.25, 0.0357], ["Sb", "4c", 0.047, 0.25, 0.6447], ["Te", "4c", 0.1666, 0.25, 0.4688], ["Te", "4c", 0.2885, 0.25, 0.2102], ["Te", "4c", 0.4944, 0.25, 0.6212]], "relaxed_in": "r²SCAN+rVV10", "starting_structure": "a calculated one from the Alexandria database"}, "ground_state": {"method": "r²SCAN+rVV10", "program": "our DFT code", "energy_above_hull_meV_per_atom": 21, "magnetic_order": "none"}, "notes_on_the_results": {"notes": ["Charges from +1 to −1 were calculated, in a supercell of 60 atoms whose images lie 10.5 Å apart. There, at one mean-value k-point, away from Γ, VASP relaxed twelve defect structures with PBEsol, and then, with r²SCAN+rVV10, the best at each charge that the defect held. A relaxation stops, often at its first step in the second functional, once it is predicted to gain under 4 meV more in the first or 8 meV in the second, and that gain is counted. One that runs out of steps may have up to 50 meV left. The size correction (after Kumagai and Oba) uses a static permittivity of 19 to 35 by axis. Of three sites it is on the one that is lowest at a charge of −1, by 0.83 and 0.86 eV in PBEsol. Its other charges were started only there, and on another site its levels may differ.", "VASP then ran HSE06 on two of the defect's structures and on the perfect cell, with the atoms held. Those are the states that were stable in r²SCAN or might become so, and the hybrid hasn't tested any other charge. The valence-band top is the perfect cell's highest level, moved by r²SCAN's step from its k-point to the true top, and the gap of 1.2 eV is HSE06's by our DFT code. These values leave out spin–orbit coupling, which narrows the ground state's gap by 0.16 eV.", "As the Fermi level rises through the gap, the defect's charge goes from 0 to −1. (0/−1) is shallow: no deeper state of its hole was found, and a hydrogen-like model with a calculated band mass of 0.67 free-electron masses binds it by roughly 0.013 eV. No positive state was found to be stable in the gap.", "Counting from the valence-band top, the study from r²SCAN+rVV10's energies, in the same gap, has (0/−1) shallow, about 0.013 eV from the valence-band top by a hydrogen-like model.", "At a charge of −1, it has 3 Sc at 2.00 Å, where Te had 3 Sc at 2.84 to 2.89 Å, and lies 1.1 Å off the site.", "In HSE06 some of the charge is in a band at a charge of 0, so that state is left out.", "These further numbers aren't settled. A state at a charge of 0 isn't counted, since some of the charge is in a band. If it is counted, then by HSE06's own states, at 0 and −1, (0/−1) lies 0.09 eV above the valence-band top. The energy of so spread a hole depends on the cell. At its one k-point, the perfect crystal's highest filled level lies 0.11 eV below the valence-band top, and the hole gains up to 0.07 eV by exchange with itself.", "The remaining notes are on the crystal's structure and ground state.", "The ground state's band edges weren't searched for again with spin–orbit coupling, so its gap with that may be too wide."]}, "run_times": {"this_property": ["Our DFT code, r²SCAN single point, 2 runs (20 atoms): 11 s (16 k-points) and 35 s (60 k-points) on 4 vCPUs.", "Our DFT code, r²SCAN single point with band energies, 2 runs (20 atoms, 48 k-points): 9 s (bands at 12 k-points) and 27 s (bands at 75 k-points) on 16 vCPUs (AMD EPYC).", "Our DFT code, r²SCAN single point with band energies (20 atoms, 32 k-points, bands at 4 k-points): 28 s on 4 vCPUs (Intel Xeon 6975P-C).", "Our DFT code, HSE06 single point with band energies (20 atoms, 24 k-points, bands at 5 k-points): 6.2 min on 32 vCPUs (AMD EPYC).", "Our DFT code, r²SCAN DFPT Γ-point phonons, permittivity and Born charges with their ground state (20 atoms, 48 k-points, 180-point k-mesh for the density and further k-points of its own for the field's response): 19 s on one H100 GPU.", "Our DFT code, r²SCAN DFPT Γ-point phonons with their ground state (20 atoms, 144 k-points): 6.0 min on 16 vCPUs (AMD EPYC).", "pydefect, finite-size charge corrections, 12 runs: 2 to 3 s each on 4 vCPUs, summing to 30 s.", "Its runs, timed or not, include those on the perfect crystal, and the semilocal search for the defect's structures."]}}